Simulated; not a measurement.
{"formula": "CaGa2P2", "space_group": "P6_3/mmc", "property": "point defect", "of": {"defect": "Ca vacancy"}, "method": {"name": "HSE06 supercell at one k-point, with the atoms held where r²SCAN left them after a search in PBEsol, and corrected for its size", "program": "VASP 6.6.1, with our DFT code for the band gap and the permittivities, and pydefect 0.10.1 for the correction", "known_error": "This sort of defect wasn't checked systematically, but donors' levels deeper than 0.1 eV were 0.3 eV from measured ones on average, and anion vacancies' 0.5 eV."}, "notes": ["Charges from +2 to −2 were calculated, in a supercell of 70 atoms whose images lie 10.2 Å apart. There, at one mean-value k-point, away from Γ, VASP relaxed eleven defect structures with PBEsol, and then, with r²SCAN, the best at each charge that the defect held. A relaxation stops, often at its first step in the second functional, once it is predicted to gain under 4 meV more in the first or 8 meV in the second, and that gain is counted. One that runs out of steps may have up to 50 meV left. The size correction (after Kumagai and Oba) uses a static permittivity of 15.1 to 18.1 by axis.", "VASP then ran HSE06 on one of the defect's structures and on the perfect cell, with the atoms held. Those are the states that were stable in r²SCAN or might become so, and the hybrid hasn't tested any other charge. The valence-band top is the perfect cell's highest level, moved by r²SCAN's step from its k-point to the true top, and the gap of 0.8 eV is HSE06's by our DFT code."], "caution": "Some of these results are doubtful; see the notes after them.", "values": {"host_band_gap_eV": 0.76, "stable_charges": null, "transition_levels": [{"charges": "0/-1", "above_valence_band_eV": null, "below_conduction_band_eV": null}, {"charges": "-1/-2", "above_valence_band_eV": null, "below_conduction_band_eV": null}]}, "structure": {"cell": {"a": 3.84, "c": 16.398}, "sites": [["Ca", "2a", 0, 0, 0], ["Ga", "4f", "1/3", "2/3", 0.1754], ["P", "4f", "1/3", "2/3", 0.6155]], "relaxed_in": "r²SCAN", "starting_structure": "a calculated one from the Materials Project"}, "ground_state": {"method": "r²SCAN", "program": "our DFT code", "energy_above_hull_meV_per_atom": 0, "magnetic_order": "none"}, "notes_on_the_results": {"notes": ["As the Fermi level rises through the gap, the defect's charge seems to go from 0 to −1, then −2. (0/−1) isn't settled: at a charge of 0, a further hole may well be held like the one before it, but this method can't show by how much. (−1/−2) isn't settled: at a charge of −1, its hole might trap itself in so polar a crystal, and no distortion that would trap it was calculated. It isn't known whether the defect can turn positive.", "Counting from the valence-band top, the study from r²SCAN's energies, in the same gap, has (0/−1) not settled; (−1/−2) not settled. Not all of that study's levels are settled.", "At a charge of −2, its 6 nearest P (at first 2.92 Å away) move by under 0.05 Å on average.", "The study in r²SCAN has these doubts, which the hybrid hasn't tested. Two or more of the vacancy's holes can bond the anions around it in many ways, and the search began from few of those. In our tests on cations' vacancies a wider one lowered some states by over 1 eV, and changed the stable charges of 25 of 38, mostly by adding a positive one low in the gap. So at the charges that hold that many holes the energy may be too high, and a stable charge or a level may be missing or wrong.", "The remaining notes are on the crystal's structure and ground state.", "In r²SCAN, a gap as narrow as this crystal's is often half the real one, or less."]}, "run_times": {"this_property": ["Our DFT code, r²SCAN single point (10 atoms, 72 k-points): 7 s on 4 vCPUs (Intel Xeon Platinum 8488C).", "Our DFT code, HSE06 single point with band energies (10 atoms, 98 k-points, bands at 1 k-point): 38 s on 16 vCPUs (Intel Xeon).", "Our DFT code, r²SCAN single point with band energies (10 atoms, 128 k-points, bands at 4 k-points): 11 s on 4 vCPUs (Intel Xeon Platinum 8259CL).", "Our DFT code, r²SCAN DFPT Γ-point phonons, permittivity and Born charges with their ground state (10 atoms, 128 k-points, 784-point k-mesh for the density and further k-points of its own for the field's response): 45 s on 16 vCPUs (AMD EPYC).", "pydefect, finite-size charge corrections, 10 runs: 2 to 4 s each on 4 vCPUs, summing to 26 s.", "Its runs, timed or not, include those on the perfect crystal, and the semilocal search for the defect's structures."]}}